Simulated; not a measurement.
{"series": "A molecule breaks one of a surface atom's bonds (the proton's relay: none; the surface: Si(111), with one F on each top Si atom; the site: 1; the bond: to F; the atom's end groups: F; the atom's bonds to the solid: 3)", "what_changes": "the etchant", "about": "These values are gathered from the members' own records, and the series may have further members that aren't given here. A pair of members is compared in the methods that have both. The methods disagree on it if two put it in opposite orders, each by more than any stated margin, and it's otherwise too close to tell if one is within that margin. Signs are counted likewise. A percentage is null where the mean size is within the margin. Agreement between methods doesn't show that they're right.", "quantities": [{"quantity": "the barrier from the lowest earlier minimum on the surface to the saddle, in eV", "methods_and_checks": [{"for": ["H₂O", "MeOH"], "about": "Plane-wave PAW DFT on slabs in VASP 6.6.1, with no zero-point terms. A learned potential proposed the structures, r²SCAN+rVV10 converged them, and any other method is a single point on those. Where 17 saddles from the same search were set against experiments, mostly for small molecules on silicon and metals, r²SCAN+rVV10's energy from the gas was off by 0.38 eV on average (70% of their mean size), and too low in 16. Against seven measured activation energies of eliminations from silanes, halodisilanes and germanes in the gas, r²SCAN+rVV10 with zero-point terms was off by 0.18 eV on average (8%), and missed our mark on the changes between like reactions (0.28 eV off, or about 100% of their mean size). On those molecules ωB97M-V (7%) and CCSD(T) (5%) met our marks. The highest step of one atom's removal didn't predict the measured activation energies of eight whole etches of Si and SiO₂, and missed our mark. Three of those, all by halogens or their atoms, had a stage for which no path to a stable product was found, and the other five were off by 0.8 eV on average (about 80%). These checks, and any counts of repeated searches, are from calculations in our DFT code, another code. The quickest 26 of 28 steps that were searched afresh in both codes had the same sort of outcome, though in one a search found only a part of the path. Their r²SCAN+rVV10 barriers and other energies differed by a mean 0.018 eV (under 2%), and by at most 0.05 eV but for two reaction energies (0.13 and 0.28 eV), whose searches probably found different products. The other 2 weren't compared. RPBE has no dispersion term, so can put a state that dispersion binds, as it does a large adsorbed molecule, far too high. The methods' agreement is therefore also counted without it. A value “on a cluster” is a hybrid's on the slab, corrected to the named method on a cluster that is cut from it, and so isn't independent of that hybrid's."}, {"for": ["NH₃"], "about": "Plane-wave PAW DFT on slabs in VASP 6.6.1, with no zero-point terms. A learned potential proposed the structures, r²SCAN+rVV10 converged them, and any other method is a single point on those. Where 17 saddles from the same search were set against experiments, mostly for small molecules on silicon and metals, r²SCAN+rVV10's energy from the gas was off by 0.38 eV on average (70% of their mean size), and too low in 16. Against seven measured activation energies of eliminations from silanes, halodisilanes and germanes in the gas, r²SCAN+rVV10 with zero-point terms was off by 0.18 eV on average (8%), and missed our mark on the changes between like reactions (0.28 eV off, or about 100% of their mean size). On those molecules ωB97M-V (7%) and CCSD(T) (5%) met our marks. The highest step of one atom's removal didn't predict the measured activation energies of eight whole etches of Si and SiO₂, and missed our mark. Three of those, all by halogens or their atoms, had a stage for which no path to a stable product was found, and the other five were off by 0.8 eV on average (about 80%). These checks, and any counts of repeated searches, are from calculations in our DFT code, another code. The quickest 26 of 28 steps that were searched afresh in both codes had the same sort of outcome, though in one a search found only a part of the path. Their r²SCAN+rVV10 barriers and other energies differed by a mean 0.018 eV (under 2%), and by at most 0.05 eV but for two reaction energies (0.13 and 0.28 eV), whose searches probably found different products. The other 2 weren't compared. RPBE has no dispersion term, so can put a state that dispersion binds, as it does a large adsorbed molecule, far too high. The methods' agreement is therefore also counted without it."}], "members": [{"member": "H₂O", "note": "Its own record lists a doubt.", "r²SCAN+rVV10": 0.92, "CCSD(T) on a cluster": 1.11, "HSE06-D3(BJ)": 0.94, "rev-vdW-DF2": 0.8, "RPBE": 0.93, "ωB97M-V on a cluster": 0.99}, {"member": "MeOH", "note": "Its own record lists a doubt.", "r²SCAN+rVV10": 0.85, "CCSD(T) on a cluster": 0.99, "HSE06-D3(BJ)": 0.86, "rev-vdW-DF2": 0.73, "RPBE": 0.91, "ωB97M-V on a cluster": 0.89}, {"member": "NH₃", "note": "Its own record lists a doubt.", "r²SCAN+rVV10": 0.56, "HSE06-D3(BJ)": 0.54, "rev-vdW-DF2": 0.53, "RPBE": 0.55}], "agreement": {"margin": 0.03, "all methods but CCSD(T) on a cluster and RPBE and ωB97M-V on a cluster": {"on_each_member's_sign": {"agree": 3, "disagree": 0}, "on_each_pair's_order": {"agree": 3, "disagree": 0}}, "all methods": {"on_each_member's_sign": {"agree": 3, "disagree": 0}, "on_each_pair's_order": {"agree": 2, "disagree": 0, "too_close_to_tell": 1}}, "HSE06-D3(BJ) against r²SCAN+rVV10": {"on_each_member's_sign": {"agree": 3, "disagree": 0}, "on_each_pair's_order": {"agree": 3, "disagree": 0}, "mean_difference": 0.00333, "mean_absolute_difference_as_percent_of_the_mean_size": 2.1, "mean_absolute_difference_in_changes_between_members_as_percent_of_their_mean_size": 11.1}, "rev-vdW-DF2 against r²SCAN+rVV10": {"on_each_member's_sign": {"agree": 3, "disagree": 0}, "on_each_pair's_order": {"agree": 3, "disagree": 0}, "mean_difference": -0.09, "mean_absolute_difference_as_percent_of_the_mean_size": 11.6, "mean_absolute_difference_in_changes_between_members_as_percent_of_their_mean_size": 25.0}, "RPBE against r²SCAN+rVV10": {"on_each_member's_sign": {"agree": 3, "disagree": 0}, "on_each_pair's_order": {"agree": 2, "disagree": 0, "too_close_to_tell": 1}, "mean_difference": 0.02, "mean_absolute_difference_as_percent_of_the_mean_size": 3.4, "mean_absolute_difference_in_changes_between_members_as_percent_of_their_mean_size": 19.4}, "CCSD(T) on a cluster against r²SCAN+rVV10": {"on_each_member's_sign": {"agree": 2, "disagree": 0}, "on_each_pair's_order": {"agree": 1, "disagree": 0}, "mean_difference": 0.165, "mean_absolute_difference_as_percent_of_the_mean_size": 18.6, "mean_absolute_difference_in_changes_between_members_as_percent_of_their_mean_size": 71.4}, "ωB97M-V on a cluster against r²SCAN+rVV10": {"on_each_member's_sign": {"agree": 2, "disagree": 0}, "on_each_pair's_order": {"agree": 1, "disagree": 0}, "mean_difference": 0.055, "mean_absolute_difference_as_percent_of_the_mean_size": 6.2, "mean_absolute_difference_in_changes_between_members_as_percent_of_their_mean_size": 42.9}}}, {"quantity": "the largest rise on the whole way from the reactants to the products, any desorption included, in eV", "methods_and_checks": [{"for": ["H₂O", "MeOH"], "about": "Plane-wave PAW DFT on slabs in VASP 6.6.1, with no zero-point terms. A learned potential proposed the structures, r²SCAN+rVV10 converged them, and any other method is a single point on those. Where 17 saddles from the same search were set against experiments, mostly for small molecules on silicon and metals, r²SCAN+rVV10's energy from the gas was off by 0.38 eV on average (70% of their mean size), and too low in 16. Against seven measured activation energies of eliminations from silanes, halodisilanes and germanes in the gas, r²SCAN+rVV10 with zero-point terms was off by 0.18 eV on average (8%), and missed our mark on the changes between like reactions (0.28 eV off, or about 100% of their mean size). On those molecules ωB97M-V (7%) and CCSD(T) (5%) met our marks. The highest step of one atom's removal didn't predict the measured activation energies of eight whole etches of Si and SiO₂, and missed our mark. Three of those, all by halogens or their atoms, had a stage for which no path to a stable product was found, and the other five were off by 0.8 eV on average (about 80%). These checks, and any counts of repeated searches, are from calculations in our DFT code, another code. The quickest 26 of 28 steps that were searched afresh in both codes had the same sort of outcome, though in one a search found only a part of the path. Their r²SCAN+rVV10 barriers and other energies differed by a mean 0.018 eV (under 2%), and by at most 0.05 eV but for two reaction energies (0.13 and 0.28 eV), whose searches probably found different products. The other 2 weren't compared. RPBE has no dispersion term, so can put a state that dispersion binds, as it does a large adsorbed molecule, far too high. The methods' agreement is therefore also counted without it. A value “on a cluster” is a hybrid's on the slab, corrected to the named method on a cluster that is cut from it, and so isn't independent of that hybrid's."}, {"for": ["NH₃"], "about": "Plane-wave PAW DFT on slabs in VASP 6.6.1, with no zero-point terms. A learned potential proposed the structures, r²SCAN+rVV10 converged them, and any other method is a single point on those. Where 17 saddles from the same search were set against experiments, mostly for small molecules on silicon and metals, r²SCAN+rVV10's energy from the gas was off by 0.38 eV on average (70% of their mean size), and too low in 16. Against seven measured activation energies of eliminations from silanes, halodisilanes and germanes in the gas, r²SCAN+rVV10 with zero-point terms was off by 0.18 eV on average (8%), and missed our mark on the changes between like reactions (0.28 eV off, or about 100% of their mean size). On those molecules ωB97M-V (7%) and CCSD(T) (5%) met our marks. The highest step of one atom's removal didn't predict the measured activation energies of eight whole etches of Si and SiO₂, and missed our mark. Three of those, all by halogens or their atoms, had a stage for which no path to a stable product was found, and the other five were off by 0.8 eV on average (about 80%). These checks, and any counts of repeated searches, are from calculations in our DFT code, another code. The quickest 26 of 28 steps that were searched afresh in both codes had the same sort of outcome, though in one a search found only a part of the path. Their r²SCAN+rVV10 barriers and other energies differed by a mean 0.018 eV (under 2%), and by at most 0.05 eV but for two reaction energies (0.13 and 0.28 eV), whose searches probably found different products. The other 2 weren't compared. RPBE has no dispersion term, so can put a state that dispersion binds, as it does a large adsorbed molecule, far too high. The methods' agreement is therefore also counted without it."}], "members": [{"member": "H₂O", "note": "Its own record lists a doubt.", "r²SCAN+rVV10": 0.92, "CCSD(T) on a cluster": 1.11, "HSE06-D3(BJ)": 0.94, "rev-vdW-DF2": 0.8, "RPBE": 1.19, "ωB97M-V on a cluster": 0.99}, {"member": "MeOH", "note": "Its own record lists a doubt.", "r²SCAN+rVV10": 0.85, "CCSD(T) on a cluster": 0.99, "HSE06-D3(BJ)": 0.86, "rev-vdW-DF2": 0.73, "RPBE": 1.27, "ωB97M-V on a cluster": 0.89}, {"member": "NH₃", "note": "Its own record lists a doubt.", "r²SCAN+rVV10": 0.93, "HSE06-D3(BJ)": 0.75, "rev-vdW-DF2": 0.87, "RPBE": 0.78}], "agreement": {"margin": 0.03, "all methods but CCSD(T) on a cluster and RPBE and ωB97M-V on a cluster": {"on_each_member's_sign": {"agree": 3, "disagree": 0}, "on_each_pair's_order": {"agree": 1, "disagree": 2}}, "all methods": {"on_each_member's_sign": {"agree": 3, "disagree": 0}, "on_each_pair's_order": {"agree": 0, "disagree": 3}}, "HSE06-D3(BJ) against r²SCAN+rVV10": {"on_each_member's_sign": {"agree": 3, "disagree": 0}, "on_each_pair's_order": {"agree": 1, "disagree": 1, "too_close_to_tell": 1}, "mean_difference": -0.05, "mean_absolute_difference_as_percent_of_the_mean_size": 7.8, "mean_absolute_difference_in_changes_between_members_as_percent_of_their_mean_size": 250.0}, "rev-vdW-DF2 against r²SCAN+rVV10": {"on_each_member's_sign": {"agree": 3, "disagree": 0}, "on_each_pair's_order": {"agree": 2, "disagree": 0, "too_close_to_tell": 1}, "mean_difference": -0.1, "mean_absolute_difference_as_percent_of_the_mean_size": 11.1, "mean_absolute_difference_in_changes_between_members_as_percent_of_their_mean_size": 75.0}, "RPBE against r²SCAN+rVV10": {"on_each_member's_sign": {"agree": 3, "disagree": 0}, "on_each_pair's_order": {"agree": 0, "disagree": 2, "too_close_to_tell": 1}, "mean_difference": 0.18, "mean_absolute_difference_as_percent_of_the_mean_size": 31.1, "mean_absolute_difference_in_changes_between_members_as_percent_of_their_mean_size": 712.5}, "CCSD(T) on a cluster against r²SCAN+rVV10": {"on_each_member's_sign": {"agree": 2, "disagree": 0}, "on_each_pair's_order": {"agree": 1, "disagree": 0}, "mean_difference": 0.165, "mean_absolute_difference_as_percent_of_the_mean_size": 18.6, "mean_absolute_difference_in_changes_between_members_as_percent_of_their_mean_size": 71.4}, "ωB97M-V on a cluster against r²SCAN+rVV10": {"on_each_member's_sign": {"agree": 2, "disagree": 0}, "on_each_pair's_order": {"agree": 1, "disagree": 0}, "mean_difference": 0.055, "mean_absolute_difference_as_percent_of_the_mean_size": 6.2, "mean_absolute_difference_in_changes_between_members_as_percent_of_their_mean_size": 42.9}}}, {"quantity": "the saddle's energy from the gas, in eV", "methods_and_checks": [{"for": ["H₂O", "MeOH"], "about": "Plane-wave PAW DFT on slabs in VASP 6.6.1, with no zero-point terms. A learned potential proposed the structures, r²SCAN+rVV10 converged them, and any other method is a single point on those. Where 17 saddles from the same search were set against experiments, mostly for small molecules on silicon and metals, r²SCAN+rVV10's energy from the gas was off by 0.38 eV on average (70% of their mean size), and too low in 16. Against seven measured activation energies of eliminations from silanes, halodisilanes and germanes in the gas, r²SCAN+rVV10 with zero-point terms was off by 0.18 eV on average (8%), and missed our mark on the changes between like reactions (0.28 eV off, or about 100% of their mean size). On those molecules ωB97M-V (7%) and CCSD(T) (5%) met our marks. The highest step of one atom's removal didn't predict the measured activation energies of eight whole etches of Si and SiO₂, and missed our mark. Three of those, all by halogens or their atoms, had a stage for which no path to a stable product was found, and the other five were off by 0.8 eV on average (about 80%). These checks, and any counts of repeated searches, are from calculations in our DFT code, another code. The quickest 26 of 28 steps that were searched afresh in both codes had the same sort of outcome, though in one a search found only a part of the path. Their r²SCAN+rVV10 barriers and other energies differed by a mean 0.018 eV (under 2%), and by at most 0.05 eV but for two reaction energies (0.13 and 0.28 eV), whose searches probably found different products. The other 2 weren't compared. RPBE has no dispersion term, so can put a state that dispersion binds, as it does a large adsorbed molecule, far too high. The methods' agreement is therefore also counted without it. A value “on a cluster” is a hybrid's on the slab, corrected to the named method on a cluster that is cut from it, and so isn't independent of that hybrid's."}, {"for": ["NH₃"], "about": "Plane-wave PAW DFT on slabs in VASP 6.6.1, with no zero-point terms. A learned potential proposed the structures, r²SCAN+rVV10 converged them, and any other method is a single point on those. Where 17 saddles from the same search were set against experiments, mostly for small molecules on silicon and metals, r²SCAN+rVV10's energy from the gas was off by 0.38 eV on average (70% of their mean size), and too low in 16. Against seven measured activation energies of eliminations from silanes, halodisilanes and germanes in the gas, r²SCAN+rVV10 with zero-point terms was off by 0.18 eV on average (8%), and missed our mark on the changes between like reactions (0.28 eV off, or about 100% of their mean size). On those molecules ωB97M-V (7%) and CCSD(T) (5%) met our marks. The highest step of one atom's removal didn't predict the measured activation energies of eight whole etches of Si and SiO₂, and missed our mark. Three of those, all by halogens or their atoms, had a stage for which no path to a stable product was found, and the other five were off by 0.8 eV on average (about 80%). These checks, and any counts of repeated searches, are from calculations in our DFT code, another code. The quickest 26 of 28 steps that were searched afresh in both codes had the same sort of outcome, though in one a search found only a part of the path. Their r²SCAN+rVV10 barriers and other energies differed by a mean 0.018 eV (under 2%), and by at most 0.05 eV but for two reaction energies (0.13 and 0.28 eV), whose searches probably found different products. The other 2 weren't compared. RPBE has no dispersion term, so can put a state that dispersion binds, as it does a large adsorbed molecule, far too high. The methods' agreement is therefore also counted without it."}], "members": [{"member": "H₂O", "note": "Its own record lists a doubt.", "r²SCAN+rVV10": 0.63, "CCSD(T) on a cluster": 0.93, "HSE06-D3(BJ)": 0.76, "rev-vdW-DF2": 0.58, "RPBE": 1.19, "ωB97M-V on a cluster": 0.78}, {"member": "MeOH", "note": "Its own record lists a doubt.", "r²SCAN+rVV10": 0.46, "CCSD(T) on a cluster": 0.69, "HSE06-D3(BJ)": 0.59, "rev-vdW-DF2": 0.39, "RPBE": 1.27, "ωB97M-V on a cluster": 0.57}, {"member": "NH₃", "note": "Its own record lists a doubt.", "r²SCAN+rVV10": 0.16, "HSE06-D3(BJ)": 0.21, "rev-vdW-DF2": 0.12, "RPBE": 0.78}], "agreement": {"margin": 0.03, "all methods but CCSD(T) on a cluster and RPBE and ωB97M-V on a cluster": {"on_each_member's_sign": {"agree": 3, "disagree": 0}, "on_each_pair's_order": {"agree": 3, "disagree": 0}}, "all methods": {"on_each_member's_sign": {"agree": 3, "disagree": 0}, "on_each_pair's_order": {"agree": 2, "disagree": 1}}, "HSE06-D3(BJ) against r²SCAN+rVV10": {"on_each_member's_sign": {"agree": 3, "disagree": 0}, "on_each_pair's_order": {"agree": 3, "disagree": 0}, "mean_difference": 0.103, "mean_absolute_difference_as_percent_of_the_mean_size": 24.8, "mean_absolute_difference_in_changes_between_members_as_percent_of_their_mean_size": 17.0}, "rev-vdW-DF2 against r²SCAN+rVV10": {"on_each_member's_sign": {"agree": 3, "disagree": 0}, "on_each_pair's_order": {"agree": 3, "disagree": 0}, "mean_difference": -0.0533, "mean_absolute_difference_as_percent_of_the_mean_size": 12.8, "mean_absolute_difference_in_changes_between_members_as_percent_of_their_mean_size": 6.4}, "RPBE against r²SCAN+rVV10": {"on_each_member's_sign": {"agree": 3, "disagree": 0}, "on_each_pair's_order": {"agree": 2, "disagree": 1}, "mean_difference": 0.663, "mean_absolute_difference_as_percent_of_the_mean_size": 159.2, "mean_absolute_difference_in_changes_between_members_as_percent_of_their_mean_size": 53.2}, "CCSD(T) on a cluster against r²SCAN+rVV10": {"on_each_member's_sign": {"agree": 2, "disagree": 0}, "on_each_pair's_order": {"agree": 1, "disagree": 0}, "mean_difference": 0.265, "mean_absolute_difference_as_percent_of_the_mean_size": 48.6, "mean_absolute_difference_in_changes_between_members_as_percent_of_their_mean_size": 41.2}, "ωB97M-V on a cluster against r²SCAN+rVV10": {"on_each_member's_sign": {"agree": 2, "disagree": 0}, "on_each_pair's_order": {"agree": 1, "disagree": 0}, "mean_difference": 0.13, "mean_absolute_difference_as_percent_of_the_mean_size": 23.9, "mean_absolute_difference_in_changes_between_members_as_percent_of_their_mean_size": 23.5}}}, {"quantity": "the adsorption energy, in eV", "methods_and_checks": [{"for": ["H₂O", "MeOH"], "about": "Plane-wave PAW DFT on slabs in VASP 6.6.1, with no zero-point terms. A learned potential proposed the structures, r²SCAN+rVV10 converged them, and any other method is a single point on those. Where 17 saddles from the same search were set against experiments, mostly for small molecules on silicon and metals, r²SCAN+rVV10's energy from the gas was off by 0.38 eV on average (70% of their mean size), and too low in 16. Against seven measured activation energies of eliminations from silanes, halodisilanes and germanes in the gas, r²SCAN+rVV10 with zero-point terms was off by 0.18 eV on average (8%), and missed our mark on the changes between like reactions (0.28 eV off, or about 100% of their mean size). On those molecules ωB97M-V (7%) and CCSD(T) (5%) met our marks. The highest step of one atom's removal didn't predict the measured activation energies of eight whole etches of Si and SiO₂, and missed our mark. Three of those, all by halogens or their atoms, had a stage for which no path to a stable product was found, and the other five were off by 0.8 eV on average (about 80%). These checks, and any counts of repeated searches, are from calculations in our DFT code, another code. The quickest 26 of 28 steps that were searched afresh in both codes had the same sort of outcome, though in one a search found only a part of the path. Their r²SCAN+rVV10 barriers and other energies differed by a mean 0.018 eV (under 2%), and by at most 0.05 eV but for two reaction energies (0.13 and 0.28 eV), whose searches probably found different products. The other 2 weren't compared. RPBE has no dispersion term, so can put a state that dispersion binds, as it does a large adsorbed molecule, far too high. The methods' agreement is therefore also counted without it. A value “on a cluster” is a hybrid's on the slab, corrected to the named method on a cluster that is cut from it, and so isn't independent of that hybrid's."}, {"for": ["NH₃"], "about": "Plane-wave PAW DFT on slabs in VASP 6.6.1, with no zero-point terms. A learned potential proposed the structures, r²SCAN+rVV10 converged them, and any other method is a single point on those. Where 17 saddles from the same search were set against experiments, mostly for small molecules on silicon and metals, r²SCAN+rVV10's energy from the gas was off by 0.38 eV on average (70% of their mean size), and too low in 16. Against seven measured activation energies of eliminations from silanes, halodisilanes and germanes in the gas, r²SCAN+rVV10 with zero-point terms was off by 0.18 eV on average (8%), and missed our mark on the changes between like reactions (0.28 eV off, or about 100% of their mean size). On those molecules ωB97M-V (7%) and CCSD(T) (5%) met our marks. The highest step of one atom's removal didn't predict the measured activation energies of eight whole etches of Si and SiO₂, and missed our mark. Three of those, all by halogens or their atoms, had a stage for which no path to a stable product was found, and the other five were off by 0.8 eV on average (about 80%). These checks, and any counts of repeated searches, are from calculations in our DFT code, another code. The quickest 26 of 28 steps that were searched afresh in both codes had the same sort of outcome, though in one a search found only a part of the path. Their r²SCAN+rVV10 barriers and other energies differed by a mean 0.018 eV (under 2%), and by at most 0.05 eV but for two reaction energies (0.13 and 0.28 eV), whose searches probably found different products. The other 2 weren't compared. RPBE has no dispersion term, so can put a state that dispersion binds, as it does a large adsorbed molecule, far too high. The methods' agreement is therefore also counted without it."}], "members": [{"member": "H₂O", "note": "Its own record lists a doubt.", "r²SCAN+rVV10": -0.29, "CCSD(T) on a cluster": -0.18, "HSE06-D3(BJ)": -0.18, "rev-vdW-DF2": -0.22, "RPBE": 0.27, "ωB97M-V on a cluster": -0.22}, {"member": "MeOH", "note": "Its own record lists a doubt.", "r²SCAN+rVV10": -0.4, "CCSD(T) on a cluster": -0.3, "HSE06-D3(BJ)": -0.27, "rev-vdW-DF2": -0.33, "RPBE": 0.35, "ωB97M-V on a cluster": -0.32}, {"member": "NH₃", "note": "Its own record lists a doubt.", "r²SCAN+rVV10": -0.39, "HSE06-D3(BJ)": -0.33, "rev-vdW-DF2": -0.4, "RPBE": 0.24}], "agreement": {"margin": 0.03, "all methods but CCSD(T) on a cluster and RPBE and ωB97M-V on a cluster": {"on_each_member's_sign": {"agree": 3, "disagree": 0}, "on_each_pair's_order": {"agree": 2, "disagree": 0, "too_close_to_tell": 1}}, "all methods": {"on_each_member's_sign": {"agree": 0, "disagree": 3}, "on_each_pair's_order": {"agree": 0, "disagree": 1, "too_close_to_tell": 2}}, "HSE06-D3(BJ) against r²SCAN+rVV10": {"on_each_member's_sign": {"agree": 3, "disagree": 0}, "on_each_pair's_order": {"agree": 2, "disagree": 0, "too_close_to_tell": 1}, "mean_difference": 0.1, "mean_absolute_difference_as_percent_of_the_mean_size": 27.8, "mean_absolute_difference_in_changes_between_members_as_percent_of_their_mean_size": 63.6}, "rev-vdW-DF2 against r²SCAN+rVV10": {"on_each_member's_sign": {"agree": 3, "disagree": 0}, "on_each_pair's_order": {"agree": 2, "disagree": 0, "too_close_to_tell": 1}, "mean_difference": 0.0433, "mean_absolute_difference_as_percent_of_the_mean_size": 13.9, "mean_absolute_difference_in_changes_between_members_as_percent_of_their_mean_size": 72.7}, "RPBE against r²SCAN+rVV10": {"on_each_member's_sign": {"agree": 0, "disagree": 3}, "on_each_pair's_order": {"agree": 0, "disagree": 1, "too_close_to_tell": 2}, "mean_difference": 0.647, "mean_absolute_difference_as_percent_of_the_mean_size": 179.6, "mean_absolute_difference_in_changes_between_members_as_percent_of_their_mean_size": 172.7}, "CCSD(T) on a cluster against r²SCAN+rVV10": {"on_each_member's_sign": {"agree": 2, "disagree": 0}, "on_each_pair's_order": {"agree": 1, "disagree": 0}, "mean_difference": 0.105, "mean_absolute_difference_as_percent_of_the_mean_size": 30.4, "mean_absolute_difference_in_changes_between_members_as_percent_of_their_mean_size": 9.1}, "ωB97M-V on a cluster against r²SCAN+rVV10": {"on_each_member's_sign": {"agree": 2, "disagree": 0}, "on_each_pair's_order": {"agree": 1, "disagree": 0}, "mean_difference": 0.075, "mean_absolute_difference_as_percent_of_the_mean_size": 21.7, "mean_absolute_difference_in_changes_between_members_as_percent_of_their_mean_size": 9.1}}}, {"quantity": "the reaction energy, in eV", "methods_and_checks": [{"for": ["H₂O", "MeOH"], "about": "Plane-wave PAW DFT on slabs in VASP 6.6.1, with no zero-point terms. A learned potential proposed the structures, r²SCAN+rVV10 converged them, and any other method is a single point on those. Where 17 saddles from the same search were set against experiments, mostly for small molecules on silicon and metals, r²SCAN+rVV10's energy from the gas was off by 0.38 eV on average (70% of their mean size), and too low in 16. Against seven measured activation energies of eliminations from silanes, halodisilanes and germanes in the gas, r²SCAN+rVV10 with zero-point terms was off by 0.18 eV on average (8%), and missed our mark on the changes between like reactions (0.28 eV off, or about 100% of their mean size). On those molecules ωB97M-V (7%) and CCSD(T) (5%) met our marks. The highest step of one atom's removal didn't predict the measured activation energies of eight whole etches of Si and SiO₂, and missed our mark. Three of those, all by halogens or their atoms, had a stage for which no path to a stable product was found, and the other five were off by 0.8 eV on average (about 80%). These checks, and any counts of repeated searches, are from calculations in our DFT code, another code. The quickest 26 of 28 steps that were searched afresh in both codes had the same sort of outcome, though in one a search found only a part of the path. Their r²SCAN+rVV10 barriers and other energies differed by a mean 0.018 eV (under 2%), and by at most 0.05 eV but for two reaction energies (0.13 and 0.28 eV), whose searches probably found different products. The other 2 weren't compared. RPBE has no dispersion term, so can put a state that dispersion binds, as it does a large adsorbed molecule, far too high. The methods' agreement is therefore also counted without it. A value “on a cluster” is a hybrid's on the slab, corrected to the named method on a cluster that is cut from it, and so isn't independent of that hybrid's."}, {"for": ["NH₃"], "about": "Plane-wave PAW DFT on slabs in VASP 6.6.1, with no zero-point terms. A learned potential proposed the structures, r²SCAN+rVV10 converged them, and any other method is a single point on those. Where 17 saddles from the same search were set against experiments, mostly for small molecules on silicon and metals, r²SCAN+rVV10's energy from the gas was off by 0.38 eV on average (70% of their mean size), and too low in 16. Against seven measured activation energies of eliminations from silanes, halodisilanes and germanes in the gas, r²SCAN+rVV10 with zero-point terms was off by 0.18 eV on average (8%), and missed our mark on the changes between like reactions (0.28 eV off, or about 100% of their mean size). On those molecules ωB97M-V (7%) and CCSD(T) (5%) met our marks. The highest step of one atom's removal didn't predict the measured activation energies of eight whole etches of Si and SiO₂, and missed our mark. Three of those, all by halogens or their atoms, had a stage for which no path to a stable product was found, and the other five were off by 0.8 eV on average (about 80%). These checks, and any counts of repeated searches, are from calculations in our DFT code, another code. The quickest 26 of 28 steps that were searched afresh in both codes had the same sort of outcome, though in one a search found only a part of the path. Their r²SCAN+rVV10 barriers and other energies differed by a mean 0.018 eV (under 2%), and by at most 0.05 eV but for two reaction energies (0.13 and 0.28 eV), whose searches probably found different products. The other 2 weren't compared. RPBE has no dispersion term, so can put a state that dispersion binds, as it does a large adsorbed molecule, far too high. The methods' agreement is therefore also counted without it."}], "members": [{"member": "H₂O", "note": "Its own record lists a doubt.", "r²SCAN+rVV10": 0.27, "CCSD(T) on a cluster": 0.25, "HSE06-D3(BJ)": 0.22, "rev-vdW-DF2": 0.24, "RPBE": 0.33, "ωB97M-V on a cluster": 0.25}, {"member": "MeOH", "note": "Its own record lists a doubt.", "r²SCAN+rVV10": 0.1, "CCSD(T) on a cluster": 0.04, "HSE06-D3(BJ)": 0.05, "rev-vdW-DF2": 0.05, "RPBE": 0.36, "ωB97M-V on a cluster": 0.08}, {"member": "NH₃", "note": "Its own record lists a doubt.", "r²SCAN+rVV10": 0.53, "HSE06-D3(BJ)": 0.42, "rev-vdW-DF2": 0.46, "RPBE": 0.62}], "agreement": {"margin": 0.03, "all methods but CCSD(T) on a cluster and RPBE and ωB97M-V on a cluster": {"on_each_member's_sign": {"agree": 3, "disagree": 0}, "on_each_pair's_order": {"agree": 3, "disagree": 0}}, "all methods": {"on_each_member's_sign": {"agree": 3, "disagree": 0}, "on_each_pair's_order": {"agree": 2, "disagree": 0, "too_close_to_tell": 1}}, "HSE06-D3(BJ) against r²SCAN+rVV10": {"on_each_member's_sign": {"agree": 3, "disagree": 0}, "on_each_pair's_order": {"agree": 3, "disagree": 0}, "mean_difference": -0.07, "mean_absolute_difference_as_percent_of_the_mean_size": 23.3, "mean_absolute_difference_in_changes_between_members_as_percent_of_their_mean_size": 14.0}, "rev-vdW-DF2 against r²SCAN+rVV10": {"on_each_member's_sign": {"agree": 3, "disagree": 0}, "on_each_pair's_order": {"agree": 3, "disagree": 0}, "mean_difference": -0.05, "mean_absolute_difference_as_percent_of_the_mean_size": 16.7, "mean_absolute_difference_in_changes_between_members_as_percent_of_their_mean_size": 9.3}, "RPBE against r²SCAN+rVV10": {"on_each_member's_sign": {"agree": 3, "disagree": 0}, "on_each_pair's_order": {"agree": 2, "disagree": 0, "too_close_to_tell": 1}, "mean_difference": 0.137, "mean_absolute_difference_as_percent_of_the_mean_size": 45.6, "mean_absolute_difference_in_changes_between_members_as_percent_of_their_mean_size": 46.5}, "CCSD(T) on a cluster against r²SCAN+rVV10": {"on_each_member's_sign": {"agree": 2, "disagree": 0}, "on_each_pair's_order": {"agree": 1, "disagree": 0}, "mean_difference": -0.04, "mean_absolute_difference_as_percent_of_the_mean_size": 21.6, "mean_absolute_difference_in_changes_between_members_as_percent_of_their_mean_size": 23.5}, "ωB97M-V on a cluster against r²SCAN+rVV10": {"on_each_member's_sign": {"agree": 2, "disagree": 0}, "on_each_pair's_order": {"agree": 1, "disagree": 0}, "mean_difference": -0.02, "mean_absolute_difference_as_percent_of_the_mean_size": 10.8, "mean_absolute_difference_in_changes_between_members_as_percent_of_their_mean_size": 0.0}}}]}